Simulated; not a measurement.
{"formula": "BiFeO3", "space_group": "Pnma", "property": "dielectric response", "method": {"name": "r²SCAN+U (U = 2.5 eV on Fe) finite displacements for the vibrations and the Born charges, by forces and Berry phases, and HSE06 perturbation theory for the electronic permittivity, at 0 K, in its magnetic order", "program": "dft", "known_error": "In our tests of this method on magnetic insulators in which HSE06 gave a value, most of them with a U, the electronic permittivity was typically 5% from the measured one (12 crystals, whose mean errors reached 10%), and the static one typically 7% (15, many measured at room temperature, whose mean errors reached 21%)."}, "notes": ["The indices and the reflectance, at normal incidence, hold well below the gap and above the vibrations, and the polarisability is by Clausius and Mossotti's relation. A single permittivity is a mean over directions, and the single index and the reflectance follow from the mean electronic permittivity. The principal indices are listed lowest first, and the birefringence is their spread.", "Tensors have x along a and y in the plane of a and b, and a Born tensor is that of the atom at its site's listed position, with a row for each direction of the field. An element's sites are numbered in the structure's order.", "The listed frequencies are harmonic, at Γ and transverse, with each degenerate set given once, and a negative one is imaginary. Stability away from Γ wasn't calculated.", "The values leave out spin–orbit coupling.", "The remaining notes are on the crystal's structure and ground state.", "A real form can lie above another if it is made at high pressure or temperature. DFT can also misrank two forms, as r²SCAN puts rutile above anatase, and hcp Co above bcc.", "In our tests on oxides, the gap in r²SCAN with a U missed measured ones by 0.5 eV on average, and was about as often too wide as too narrow.", "With spin–orbit coupling a gap in r²SCAN+U is usually too narrow, so it needn't be nearer the real one than the gap without.", "r²SCAN+U can choose the wrong magnetic order, or give one to a crystal that really has none."], "caution": "Some of these results are doubtful; see the notes after them.", "values": {"static_permittivity": null, "electronic_permittivity": 6.99, "ionic_permittivity": null, "refractive_index": 2.64, "principal_refractive_indices": [2.626, 2.635, 2.668], "birefringence": 0.042, "reflectance_below_the_gap": 0.203, "electronic_polarisability_Å3_per_formula_unit": 9.56, "static_permittivity_tensor": null, "electronic_permittivity_tensor": [[6.9, 0, 0], [0, 6.95, 0], [0, 0, 7.12]], "born_charges_e": [{"site": "Bi", "mean": 5.12, "tensor": [[4.99, 0, 0.19], [0, 5.13, 0], [0.69, 0, 5.24]]}, {"site": "Fe", "mean": 4.1, "tensor": [[4.2, -0.21, 0.43], [0.04, 4.0, 0.29], [0.03, -0.24, 4.12]]}, {"site": "O1", "mean": -2.99, "tensor": [[-2.56, 0, -0.67], [0, -3.18, 0], [-0.62, 0, -3.23]]}, {"site": "O2", "mean": -3.12, "tensor": [[-3.31, 0.23, 0.11], [0.28, -2.97, -0.09], [0.09, -0.15, -3.07]]}], "infrared_active_frequencies_cm-1": [-24, 63, 74, 87, 105, 162, 205, 210, 225, 243, 245, 279, 281, 287, 304, 311, 315, 326, 358, 438, 454, 462, 487, 491, 498], "permittivity_that_each_adds": null, "other_optical_frequencies_cm-1": [53, 56, 71, 73, 95, 107, 130, 139, 191, 195, 222, 224, 243, 268, 284, 289, 289, 309, 318, 323, 360, 385, 389, 392, 398, 400, 449, 482, 482, 561, 582, 616], "highest_polar_longitudinal_frequency_cm-1": 595}, "measured": ["Measured on BiFeO3 (rhombohedral R3c): highest zone-centre phonon 525 cm⁻¹ (bulk sample, E mode, Raman spectroscopy).", "Measured on BiFeO3 (R3c): highest zone-centre phonon 598.84 cm⁻¹ (E mode, highest Raman-active mode).", "Measured on BiFeO3 (rhombohedral perovskite, R3c): refractive index 2.6 (at 445 nm, 298 K, approximate peak value, sol-gel film on Si, trace Bi2Fe4O9, spectroscopic ellipsometry).", "Measured on BiFeO3 (R3c): refractive index 3.22 (at 600 nm, 298 K, polycrystalline film, spectroscopic ellipsometry).", "Measured on BiFeO3 (R3c): refractive index 3.22 (at 600 nm, 298 K, polycrystalline film, graded-index model, spectroscopic ellipsometry).", "Measured on FeBiO3 (R3c): size of the birefringence 0.34 (at 550 nm, optically negative, 297 K, retardation measured on an oblique cut)."], "structure": {"cell": {"a": 5.663, "b": 7.81, "c": 5.437}, "sites": [["Bi", "4c", 0.0484, 0.25, 0.4916], ["Fe", "4a", 0, 0, 0], ["O", "4c", 0.4719, 0.25, 0.5961], ["O", "8d", 0.1989, 0.5462, 0.6946]], "relaxed_in": "r²SCAN+U (U = 2.5 eV on Fe)", "starting_structure": "a calculated one from the Materials Project"}, "ground_state": {"method": "r²SCAN+U", "program": "dft", "energy_above_hull_meV_per_atom": 23, "magnetic_order": "antiferromagnetic"}, "notes_on_the_results": {"notes": ["Perturbation theory here doesn't take r²SCAN with spin, so the electronic permittivity is HSE06's, on the same structure. The field's k-mesh was a little too coarse. So HSE06's response is corrected by half of the change that PBEsol+U shows from that mesh to a converged one, since HSE06's electronic permittivity changed by about that share in our tests. Uncorrected, the mean electronic permittivity is 6.86.", "The static permittivity is too unsure to count as a result. A polar vibration, at 24i cm⁻¹, is too near zero to tell whether the crystal would distort, since for such a vibration a real frequency under 35 cm⁻¹ can't be told from an imaginary one. From the electrons and the real vibrations alone, the static permittivity would be 83.2 along a, 20.1 along b and 136 along c, with a mean of 79.6.", "The lowest optical vibration's kinetic energy is 64% O, 25% Bi and 11% Fe, and the highest one's 100% O.", "By site, the lowest vibration's kinetic energy is 56% O2, 25% Bi and 11% Fe.", "The structure's symmetry forbids piezoelectricity.", "For comparison, the crystal was relaxed again and calculated wholly in PBEsol, with a U of 3.5 eV on Fe. Its volume there is 0.8% smaller. That gives a mean electronic permittivity of 9.02 and no firm static one, with the lowest vibration at 32 cm⁻¹. That relaxation, and any run in PBEsol with phonons or Berry phases, count in this record's times, but not in its values.", "The remaining notes are on the crystal's structure and ground state.", "Another structure of this formula, a measured one (COD 2102909) in space group R3c, lies 19 meV per atom below the crystal."]}, "run_times": {"this_property": ["r²SCAN+U finite-difference Γ-point phonons with their ground state (20 atoms, 72 k-points, spin-polarised): 15 min on 16 vCPUs (Intel Xeon).", "r²SCAN+U single point with Berry-phase polarisation, 18 runs (20 atoms, 120 k-points, spin-polarised): 62 s to 2.6 min each on 16 vCPUs, summing to 31 min.", "HSE06 single point (20 atoms, 24 k-points, spin-polarised): 4.4 min on 16 vCPUs (AMD EPYC).", "HSE06 DFPT permittivity and Born charges with their ground state (20 atoms, 24 k-points, spin-polarised): 16 min on 32 vCPUs (AMD EPYC).", "PBEsol+U single point (20 atoms, 36 k-points, spin-polarised): 9 s on 4 vCPUs (AMD EPYC).", "PBEsol+U single point, 2 runs (20 atoms, 180 k-points, spin-polarised): 14 to 19 s each on 16 vCPUs (AMD EPYC).", "PBEsol+U single point with band energies, 6 runs (20 atoms, 180 k-points, spin-polarised): from 20 s (bands at 93 k-points) to 53 s (bands at 50 k-points) on 16 vCPUs (AMD EPYC), summing to 3.3 min.", "PBEsol+U DFPT permittivity and Born charges with their ground state, 2 runs (20 atoms, spin-polarised): 96 s (24 k-points) and 6.0 min (72 k-points, 384-point k-mesh for the field's response in a reduced basis) on 16 vCPUs (AMD EPYC).", "PBEsol+U relaxation (20 atoms, 36 k-points, spin-polarised, 6 steps): 19 s on 16 vCPUs (AMD EPYC).", "PBEsol+U DFPT Γ-point phonons, permittivity and Born charges with their ground state (20 atoms, 72 k-points, 384-point k-mesh for the field's response in a reduced basis, spin-polarised): 40 min on 16 vCPUs (Intel Xeon).", "Together these used 36 vCPU-hours."]}}